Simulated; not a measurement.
{"formula": "Cs2SnI6", "space_group": "Fm-3m", "property": "surface energy and band edges", "of": {"face": "(3 3 1)", "termination": "2 I (out of CsI3), with CsI (out of CsI3) at 1.32 Å and Sn at 1.98 Å beneath it as cut"}, "method": {"name": "r²SCAN+rVV10 on a slab, with HSE06 for the band edges that are marked so", "program": "dft", "known_error": "In our tests on ten faces, ionisation energies were on average 0.4 eV off in HSE06 and 0.8 in r²SCAN, and up to 1.1 and 1.7 too low (MgO), and seven faces' affinities 0.3 and 0.4 eV off on average, and up to 0.9 and 1.2; the surface energy is untested."}, "notes": ["The cut isn't flat, but goes round some atoms.", "The cut breaks 12.2 Cs–I (4.11 Å) bonds per nm², for the two new faces together.", "The slab is bare and stoichiometric. A learned potential (PET-OMat) chose its cut and starting positions, from which r²SCAN+rVV10 relaxed it, with its middle held. A reconstruction may have been missed.", "The values leave out spin–orbit coupling."], "caution": "The crystal's structure or ground state is in some doubt; see the notes after the results.", "values": {"surface_energy_J_per_m2": 0.17, "ionisation_energy_eV": 6.14, "electron_affinity_eV": 5.87, "ionisation_energy_hse06_eV": 6.5, "electron_affinity_hse06_eV": 5.73, "gap_at_face_eV": 0.26, "tensile_surface_stress_averaged_over_directions_N_per_m": 0.0, "outer_atoms_move_out_from_slab_middle_A": {"I": -0.03}}, "measured": ["Measured on Cs2SnI6 (Fm-3m): ionisation energy 5.94 eV (powder, 300 K, UPS)."], "structure": {"cell": {"a": 11.613}, "sites": [["Cs", "8c", 0.25, 0.25, 0.25], ["Sn", "4a", 0, 0, 0], ["I", "24e", 0.2474, 0, 0]], "relaxed_in": "r²SCAN+rVV10", "starting_structure": "a measured one from the Crystallography Open Database", "slab": {"atoms": 54, "thickness_A": 16.0, "surface_cell": {"a": 8.21, "b": 18.36, "gamma": 77.1}}}, "ground_state": {"method": "r²SCAN+rVV10", "program": "dft", "energy_above_hull_meV_per_atom": 0, "magnetic_order": "none"}, "notes_on_the_results": {"notes": ["Another cut of this face gives 0.29 J/m².", "The remaining notes are on the crystal's structure and ground state.", "In r²SCAN+rVV10, a gap as narrow as this crystal's is often half the real one, or less."]}, "run_times": {"this_property": ["The learned potential PET-OMat, first guess at the structure, which DFT may not use (9 atoms): 9 s on 4 vCPUs (AMD EPYC).", "The learned potential PET-OMat, screening and relaxations of candidate slabs, 3 runs (at most 128 atoms): from 42 s (1 face) to 4.1 min (7 faces) on 16 vCPUs, summing to 6.0 min.", "r²SCAN+rVV10 relaxation in a fixed cell, 8 runs (cell with vacuum): from 24 s (27 atoms, 9 k-points, 2 steps) to 5.1 min (54 atoms, 9 k-points, 11 steps) on 16 vCPUs, summing to 17 min.", "r²SCAN+rVV10 single point, 5 runs: from 26 s (9 atoms, 96 k-points) to 70 s (27 atoms, 4 k-points, cell with vacuum) on 4 vCPUs (Intel Xeon), summing to 3.1 min.", "r²SCAN+rVV10 single point, 10 runs: from 11 s (27 atoms, 16 k-points, cell with vacuum) to 1.8 min (36 atoms, 8 k-points, cell with vacuum) on 16 vCPUs, summing to 9.4 min.", "r²SCAN+rVV10 single point with band energies, 4 runs (cell with vacuum): from 28 s (27 atoms, 16 k-points, bands at 7 k-points) to 3.5 min (54 atoms, 8 k-points, bands at 9 k-points) on 16 vCPUs (Intel Xeon), summing to 10 min.", "r²SCAN+rVV10 single point with band energies (9 atoms, 4×4×4 k-mesh, bands at 1 k-point): 10 s on 4 vCPUs (Intel Xeon).", "HSE06 single point (9 atoms, 4×4×4 k-mesh): 16 s on 16 vCPUs (AMD EPYC).", "HSE06 single point with band energies (9 atoms, 4×4×4 k-mesh, bands at 2 k-points): 38 s on 16 vCPUs (Intel Xeon).", "HSE06 single point, 4 runs (cell with vacuum): from 65 s to 2.3 min (both of those: 36 atoms, 2 k-points) on 16 vCPUs, summing to 6.5 min.", "Together these used 14 vCPU-hours.", "These runs were for 4 cuts of its faces together."]}}